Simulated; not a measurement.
{"formula": "Hf3Zr7", "space_group": "Immm", "property": "plasma frequency and Fermi velocity", "method": {"name": "r²SCAN", "program": "The DFT code and BoltzTraP2 26.3.1", "known_error": "In our tests on 28 metals, its plasma frequencies missed the measured ones by 13% in the median and were mostly too high, most of all in the magnets Fe and FeSn, at 1.7 and 2.6 times the measured."}, "notes": ["BoltzTraP2 interpolated the bands from 2800 irreducible k-points. The sums over the Fermi surface are at 300 K, without spin–orbit coupling. The plasma frequency is Drude's, unscreened. All electrons are taken to have one mean free path λ, which isn't calculated. Correlations that make electrons heavier are left out."], "values": {"plasma_frequency_eV": 3.59, "rms_fermi_velocity_1e5_m_per_s": 3.24, "resistivity_times_mean_free_path_1e-16_ohm_m2": 13.5, "lowest_plasma_frequency_eV": 3.33, "highest_plasma_frequency_eV": 3.78, "resistivity_times_mean_free_path_along_best_axis_1e-16_ohm_m2": 11.6, "resistivity_times_mean_free_path_along_worst_axis_1e-16_ohm_m2": 16.2}, "structure": {"cell": {"a": 4.917, "b": 6.281, "c": 14.885}, "sites": [["Hf", "2a", 0, 0, 0], ["Hf", "4j", 0.5, 0, 0.2979], ["Zr", "2d", 0.5, 0, 0.5], ["Zr", "4i", 0, 0, 0.2019], ["Zr", "8l", 0, 0.2504, 0.3964]], "relaxed_in": "r²SCAN", "starting_structure": "a calculated one from the Alexandria database"}, "ground_state": {"method": "r²SCAN", "program": "dft", "energy_above_hull_meV_per_atom": 90, "magnetic_order": "none"}, "notes_on_the_results": {"notes": ["The plasma frequency is 3.78 eV along a, 3.65 along b and 3.33 along c, with a root mean square of 3.59. On their own k-mesh, these sums have 1.08 states per eV and atom at the Fermi level.", "The resistivity times λ is 11.6 × 10⁻¹⁶ Ω m² along a, 13.3 along b and 16.2 along c, with a harmonic mean of 13.5."]}, "run_times": {"this_property": ["r²SCAN single point with band energies, 10 runs (10 atoms, 200 k-points): from 11 s (bands at 65 k-points) to 94 s (bands at 1,400 k-points) on 16 vCPUs, summing to 5.7 min.", "BoltzTraP2, band interpolation and Boltzmann transport, 5 runs (10 atoms, 11 bands): from 3 s (65 irreducible k-points) to 44 s (2,800 irreducible k-points) on 4 vCPUs (Intel Xeon), summing to 65 s.", "Together these used 95 vCPU-minutes."]}}